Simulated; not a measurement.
{"reaction": "[RhCl(H₂O)₅]²⁺ + Cl⁻ ⇌ [RhCl₂(H₂O)₄]⁺ + H₂O", "what": "Binding of Cl⁻, to give Rh(III) with 2 × chloride, at a net charge of +1", "ligand": {"name": "chloride", "as_a_neutral_molecule": "HCl", "SMILES_without_its_movable_protons,_and_with_its_donors_numbered": "[Cl-:1]"}, "about": "An equilibrium in water at 25 °C and infinite dilution, of the sort that decides what wet etches, cleans and polishes dissolve and keep in solution. A complex here has one central atom, and is given in its lowest form found, with whatever number of bound waters that has. Ions and ligands are crossed to fill series, so many of these species would really precipitate, polymerise or react further, or form too slowly to be seen, and none of that is considered.", "series": ["Binding of Cl⁻, to give M(III) with 2 × chloride, at a net charge of +1", "Binding of L, with a charge of −1, to give Rh(III) with 2 × L, at a net charge of +1", "Binding of Cl⁻, to give Rh(III) with n × chloride, at a net charge of +3 − n"], "method": {"solvent": "There are two models of the water, both inside a continuum. The fuller one gives each solute 12 explicit outer waters, beyond any that are bound to its centre. The other has no outer waters. The continuum has no hydrogen bonds, and hydrates small or highly charged ions too weakly, so without outer waters a reaction that neutralises charge is often too favourable by many powers of ten.", "structures": "The learned potential OrbMol-v2, with a cheap continuum and corrections from DFT, searched the number of bound waters, the donors, the protons' places, the shape and the conformation. The lowest forms were then relaxed in B3LYP-D4 by PySCF, in C-PCM water with SMD's radii, with def2-SVP on H to F, def2-TZVP on heavier atoms (less the main groups' f functions), and diffuse functions on N, chalcogens and halogens. They were ranked by their free energy in ωB97M-V, the main method, less 8 kJ/mol for each bound water, which is our estimate of its gain from outer waters. The lowest was given outer waters, as were any close second and any likely form with one or two more bound waters, which may last only among outer ones. The lowest of those was then taken, by that method and the potential's vibrations, or by DFT's own where those were in doubt. It's used in every method. The model with no outer waters uses the form from which that cluster was begun, which needn't be its own lowest. Except under its clusters, a species is described below as it is with no outer waters.", "outer_waters": "The learned potential searched about 250 arrangements of the outer waters on that form, and B3LYP-D4 relaxed the whole of the likeliest cluster in which the solute keeps its protons and ligands. Its vibrations are from one-sided differences of DFT's forces, less the potential's estimate of their anharmonic error. A solute X has the chemical potential of X(H₂O)₁₂, less that of (H₂O)₁₂ at a twelfth of the liquid's concentration. One minimum so stands for the liquid's many arrangements. Bound waters may come off as it relaxes, which leaves more than 12 outer ones, and those further ones are subtracted at water's own chemical potential. The solute's conformation isn't searched again among the waters, so it may keep an inner hydrogen bond that they would really open. A free ligand, or an ion with only water's ligands, usually has the mean of two or three independent searches. Any CCSD(T) value with outer waters is ωB97M-V's, plus what CCSD(T) changes in the reaction without them, in which each proton is for this counted as H₃O⁺ less H₂O. There is none if a species has another form among the waters.", "free_energies": "All methods share the terms for nuclear motion: a rigid rotor with B3LYP-D4's unscaled harmonic vibrations, from differences of its forces, with Grimme's free-rotor entropy for modes under about 100 cm⁻¹. Small imaginary wavenumbers, which waters' nearly free turns often give, count as real. The terms include the spin's multiplicity and the symmetry number, which for a complex and its clusters is that of its donors on the nearest ideal polyhedron, halved if it's chiral and its ligand isn't. A linear complex has the whole molecule's, if that is larger. Other forms, conformers and orbital degeneracy aren't counted. Solutes are at 1 mol/L, and water is the pure liquid.", "energies": "Final energies are single points by PySCF, in the def2-TZVPD basis with density fitting, in SMD's continuum of water at 25 °C, with SMD18's radii for Br and I and at least 2 Å for each metal. Elements past Kr have def2's scalar-relativistic core potentials, and there is no other relativity, no spin–orbit coupling and no counterpoise correction. The second continuum is C-PCM, with 1.2 times the van der Waals radii (1.32 Å for H, and at least 2.4 Å for metals) and no surface tensions. The values in a vacuum are on the same structures. There most ions with two or more negative charges don't bind their last electrons, which only the basis holds in. CCSD(T) is a composite estimate of its basis limit in a vacuum, with ωB97M-V's solvation energy added: Hartree–Fock in quadruple zeta, MP2's correlation extrapolated from triple and quadruple zeta (both by PySCF), and Psi4's DLPNO-CCSD(T) less its local MP2 in triple zeta, with its normal cut-offs, but for a tight one on pairs and looser ones on triples. The bases are jun-cc-pV(n+d)Z for H, B to F and Al to Cl, cc-pwCVnZ for the d block, and aug-cc-pwCVnZ less its highest diffuse shell for the heavier p block, with core potentials from Cu on. The d block's outer cores and the heavier p block's d shells are correlated, and other cores are frozen. On 14 small reactions of ours, the local approximation was 0.014 eV (0.6% of their mean size) from canonical CCSD(T) on average, and at most 0.04 eV (3%), and bound every complex a little too weakly.", "water": "With outer waters, a water molecule's chemical potential is the step from (H₂O)₁₂ to (H₂O)₁₃, by the means of about 16 searches of each. Without them, it's that of one molecule in the continuum, at 55.34 mol/L.", "properties": "Charges, spins and Wiberg's bond orders are of ωB97M-V's orbitals in SMD, in intrinsic atomic orbitals that are built on the free atoms' Hartree–Fock orbitals. The frontier levels are that calculation's too, where the lowest empty one is often a diffuse state, and the dipole is about the centre of mass.", "tests": "Of 464 species that were searched again with twice the starts, 13 came out over 14 kJ/mol lower with outer waters, which is 2.5 powers of ten in a constant, and 13 as much higher. The largest fall was 25 kJ/mol. Of 925 searches of outer waters on ions that had several, 1 ended over 25 kJ/mol above their middle one, or the lower of two. Such a stray is left out, but wouldn't be noticed in a complex with a ligand, which nearly always has only one. In 189 reactions with no outer waters, ωB97M-V/def2-QZVPPD was 2.9 kJ/mol from the main method on average (4.2% of their free energies' mean size). In 189 reactions with no outer waters, ωB97M-V by Psi4 was 0.9 kJ/mol from the main method on average (1.3% of their free energies' mean size).", "runs": "The runs below include those on rival forms, whose warnings needn't apply to the forms that are used."}, "results": [{"model": "with 12 outer waters", "equation": "[RhCl(H₂O)₅]²⁺ + Cl⁻ ⇌ [RhCl₂(H₂O)₄]⁺ + H₂O", "known_error": "Against 553 binding constants that were measured, or follow from measured constants, ωB97M-V's values with 12 outer waters were 2.5 powers of ten off on average (50% of their mean size), with a mean error of +1.8. The other methods' average misses were: PBE0-D3(BJ) 3.3, r²SCAN-D4 2.9, CCSD(T) 2.5 (on 131). Between like-charged cases that differ only in the ion or the ligand, the 2741 changes were off by 67% of their measured mean size, and 92% of the 1754 of a power of ten or more had the right sign. Within one oxidation state, the 2708 changes were off by 67% of their measured mean size, and 92% of the 1736 of a power of ten or more had the right sign. The check of ωB97M-V, whose marks were 2 powers of ten, 50% and 85%, was missed. For the 270 with a ligand that we class, like this one, as binding by one donor, the mean error was +0.3, with a standard deviation of 1.9. For the 137 with this case's charges, the mean error was +1.3, with a standard deviation of 2.0. For the 39 with this ligand, the mean error was −1.0, with a standard deviation of 2.0. Too few have this ion to give an error for those.", "scatter": "Independent searches of one solute's outer waters scatter by about 6 kJ/mol, which here is a standard deviation of about 1.5 in the value.", "log₁₀ K of binding": {"ωB97M-V": 1.9, "PBE0-D3(BJ)": 1.7, "r²SCAN-D4": 1.5, "CCSD(T)": 4.2}, "agreement": "The 4 methods agree in sign, and span 2.7, or 142% of ωB97M-V's value. They share the structures and the model of the water, whose errors aren't in that spread."}, {"model": "with no outer waters", "equation": "[RhCl(H₂O)₅]²⁺ + Cl⁻ ⇌ [RhCl₂(H₂O)₄]⁺ + H₂O", "known_error": "Against 553 binding constants that were measured, or follow from measured constants, ωB97M-V's values with no outer waters were 9.3 powers of ten off on average (185% of their mean size), with a mean error of +9.3. The other methods' average misses were: PBE0-D3(BJ) 10.0, r²SCAN-D4 10.1, LC-ωPBE-D3(BJ) 10.4, CCSD(T) 9.1 (on 188). Between like-charged cases that differ only in the ion or the ligand, the 2741 changes were off by 121% of their measured mean size, and 93% of the 1754 of a power of ten or more had the right sign. Within one oxidation state, the 2708 changes were off by 120% of their measured mean size, and 93% of the 1736 of a power of ten or more had the right sign. The check of ωB97M-V, whose marks were 2 powers of ten, 50% and 85%, was missed. For the 270 with a ligand that we class, like this one, as binding by one donor, the mean error was +6.9, with a standard deviation of 5.1. For the 137 with this case's charges, the mean error was +7.7, with a standard deviation of 4.2. For the 39 with this ligand, the mean error was +8.3, with a standard deviation of 4.2. Too few have this ion to give an error for those.", "log₁₀ K of binding": {"ωB97M-V": 13.4, "PBE0-D3(BJ)": 14.6, "r²SCAN-D4": 14.7, "LC-ωPBE-D3(BJ)": 13.9, "CCSD(T)": 15.8}, "agreement": "The 5 methods agree in sign, and span 2.4, or 18% of ωB97M-V's value. They share the structures and the model of the water, whose errors aren't in that spread.", "in_another_continuum": {"ωB97M-V in C-PCM": 14.5}}], "free_energy's_parts_kJ_per_mol": {"ωB97M-V energy in a vacuum": -928.4, "ωB97M-V SMD solvation": 861.9, "B3LYP-D4 nuclear motion, with spin and symmetry": -10.3, "total with no outer waters": -76.7, "ωB97M-V change to the model with outer waters": 66.1, "total with 12 outer waters": -10.6}, "species": [{"species": "[RhCl(H₂O)₅]²⁺", "spin": "singlet", "spins_tried": ["singlet"], "coordination_number": 6, "shape": "octahedral", "opposite_each_other": ["Cl and H₂O", "H₂O and H₂O", "H₂O and H₂O"], "bonds_to_the_centre": [{"donor": "Cl", "B3LYP-D4_lengths_Å": [2.313], "ωB97M-V_bond_orders": [0.61]}, {"donor": "H₂O", "B3LYP-D4_lengths_Å": [2.047, 2.047, 2.048, 2.048, 2.1], "ωB97M-V_bond_orders": [0.36, 0.36, 0.36, 0.36, 0.27]}], "ωB97M-V_charges_e": {"Rh": 1.33, "Cl": -0.51, "H₂O, on average": 0.24}, "most_positive_proton": {"on": "O", "ωB97M-V_charge_e": 0.454, "B3LYP-D4_bond_length_Å": 0.976}, "ωB97M-V_levels_eV": {"highest filled": -10.592, "lowest empty": -0.881}, "ωB97M-V_dipole_D": 10.49, "ωB97M-V_SMD_solvation_energy_kJ_per_mol": -987.4, "CCSD_T1_diagnostic": 0.0187, "B3LYP-D4_zero_point_energy_kJ_per_mol": 343.6, "symmetry_number": 4, "searched": {"relaxations by the learned potential": 132, "constitutions ranked by DFT": 2, "forms that DFT began to relax": 6}, "its_clusters_with_outer_waters": [{"hydrogen_bonds_given_to_the_outer_waters": 9, "hydrogen_bonds_taken_from_them": 3, "ωB97M-V_charge_on_them_e": 0.76, "B3LYP-D4_bonds_to_the_centre_Å": {"Cl": [2.34], "H₂O": [2.044, 2.048, 2.057, 2.071, 2.079]}, "ωB97M-V_chemical_potential_less_that_with_no_outer_waters_kJ_per_mol": -65.3}]}, {"species": "Cl⁻", "spin": "singlet", "ωB97M-V_most_negative_donor's_charge_e": -1.0, "ωB97M-V_levels_eV": {"highest filled": -8.9, "lowest empty": 2.17}, "ωB97M-V_dipole_D": 0.0, "ωB97M-V_SMD_solvation_energy_kJ_per_mol": -269.7, "CCSD_T1_diagnostic": 0.0066, "B3LYP-D4_zero_point_energy_kJ_per_mol": 0.0, "symmetry_number": 1, "its_clusters_with_outer_waters": [{"hydrogen_bonds_given_to_the_outer_waters": 0, "hydrogen_bonds_taken_from_them": 4, "ωB97M-V_charge_on_them_e": -0.25, "ωB97M-V_chemical_potential_less_that_with_no_outer_waters_kJ_per_mol": -32.2}, {"hydrogen_bonds_given_to_the_outer_waters": 0, "hydrogen_bonds_taken_from_them": 4, "ωB97M-V_charge_on_them_e": -0.27, "ωB97M-V_chemical_potential_less_that_with_no_outer_waters_kJ_per_mol": -30.5}, {"hydrogen_bonds_given_to_the_outer_waters": 0, "hydrogen_bonds_taken_from_them": 4, "ωB97M-V_charge_on_them_e": -0.26, "ωB97M-V_chemical_potential_less_that_with_no_outer_waters_kJ_per_mol": -31.9}]}, {"species": "[RhCl₂(H₂O)₄]⁺", "spin": "singlet", "spins_tried": ["singlet"], "coordination_number": 6, "shape": "octahedral", "opposite_each_other": ["Cl and H₂O", "Cl and H₂O", "H₂O and H₂O"], "bonds_to_the_centre": [{"donor": "Cl", "B3LYP-D4_lengths_Å": [2.315, 2.315], "ωB97M-V_bond_orders": [0.6, 0.6]}, {"donor": "H₂O", "B3LYP-D4_lengths_Å": [2.054, 2.057, 2.111, 2.115], "ωB97M-V_bond_orders": [0.35, 0.35, 0.26, 0.26]}], "ωB97M-V_charges_e": {"Rh": 1.21, "Cl, on average": -0.52, "H₂O, on average": 0.21}, "most_positive_proton": {"on": "O", "ωB97M-V_charge_e": 0.45, "B3LYP-D4_bond_length_Å": 0.975}, "ωB97M-V_levels_eV": {"highest filled": -10.165, "lowest empty": -0.68}, "ωB97M-V_dipole_D": 11.55, "ωB97M-V_SMD_solvation_energy_kJ_per_mol": -364.3, "CCSD_T1_diagnostic": 0.0197, "B3LYP-D4_zero_point_energy_kJ_per_mol": 276.4, "symmetry_number": 2, "searched": {"relaxations by the learned potential": 132, "constitutions ranked by DFT": 4, "forms that DFT began to relax": 8}, "B3LYP-D4_harmonic_wavenumbers_cm⁻¹": "82 97 113 120 138 150 156 160 169 171 192 207 219 338 342 391 394 446 449 616 633 656 670 744 758 779 809 1582 1595 1598 1603 3680 3694 3698 3700 3748 3765 3772 3774", "B3LYP-D4_atoms_Å": "Rh 0.000 0.000 0.000; Cl 0.030 -2.281 -0.396; Cl 1.381 0.459 -1.801; O 1.616 -0.176 1.255; O -1.286 -0.294 1.653; O -0.111 2.070 0.401; O -1.702 0.189 -1.140; H -1.620 -0.172 -2.041; H -0.809 -0.267 2.503; H 0.555 2.584 -0.091; H 1.839 -1.110 1.431; H -1.967 1.121 -1.252; H 0.037 2.277 1.341; H 2.426 0.218 0.880; H -1.721 -1.165 1.630", "its_clusters_with_outer_waters": [{"hydrogen_bonds_given_to_the_outer_waters": 8, "hydrogen_bonds_taken_from_them": 5, "ωB97M-V_charge_on_them_e": 0.55, "B3LYP-D4_bonds_to_the_centre_Å": {"Cl": [2.35, 2.352], "H₂O": [2.056, 2.063, 2.081, 2.094]}, "ωB97M-V_chemical_potential_less_that_with_no_outer_waters_kJ_per_mol": -39.8}], "the_first_cluster's_B3LYP-D4_atoms_Å": "Rh 0.000 0.000 0.000; Cl 0.175 -2.175 -0.879; Cl 1.036 0.913 -1.902; O 1.813 -0.116 0.979; O -0.957 -0.761 1.700; O -0.210 1.936 0.735; O -1.878 0.135 -0.826; H -1.886 0.259 -1.818; H -0.365 -1.312 2.305; H 0.554 2.521 0.482; H 2.158 -1.057 1.062; H -2.425 0.876 -0.411; H -0.253 2.011 1.730; H 2.535 0.436 0.571; H -1.712 -1.347 1.412; O -1.695 0.380 -3.465; H -0.756 0.647 -3.418; H -2.154 1.147 -3.843; O -2.623 1.179 2.909; H -2.091 0.426 2.575; H -1.927 1.799 3.213; O 1.901 3.554 0.342; H 1.887 4.118 -0.447; H 2.641 2.917 0.204; O 4.961 -3.672 1.252; H 5.638 -2.999 1.078; H 5.220 -4.063 2.102; O -3.059 -2.000 0.601; H -2.905 -1.362 -0.125; H -3.888 -1.713 1.014; O 1.683 0.431 3.734; H 1.837 0.345 2.767; H 2.547 0.636 4.122; O -0.174 2.430 3.379; H 0.491 1.757 3.657; H 0.333 3.273 3.288; O 2.437 -2.648 1.295; H 3.355 -3.021 1.270; H 1.958 -3.004 0.525; O 1.411 4.616 2.858; H 1.640 4.338 1.941; H 0.967 5.472 2.760; O 0.608 -2.116 3.324; H 1.028 -1.324 3.723; H 1.291 -2.455 2.704; O 3.725 1.505 0.037; H 3.969 1.344 -0.889; H 4.561 1.506 0.531; O -3.346 1.942 0.389; H -3.151 1.726 1.339; H -4.291 1.755 0.273"}], "run_times": ["a search by a learned potential (OrbMol-v2, with a cheap continuum), with single points and forces by B3LYP-D4 in C-PCM water in PySCF, 2 runs (15 to 17 atoms): 158 to 160 s each on 8 vCPUs (AMD EPYC).", "relaxation of the likeliest forms by B3LYP-D4 in C-PCM water, in PySCF, 2 runs (15 to 17 atoms): 409 to 652 s each on 8 vCPUs (AMD EPYC).", "a search by a learned potential (OrbMol-v2, with a cheap continuum), with single points by B3LYP-D4 in C-PCM water in PySCF (3 atoms): 18 s on 8 vCPUs (AMD EPYC).", "relaxation of the likeliest forms by B3LYP-D4 in C-PCM water, in PySCF (3 atoms): 17 s on 4 vCPUs (AMD EPYC).", "vibrations by B3LYP-D4 in C-PCM water, in PySCF (3 atoms): 5 s on 4 vCPUs (AMD EPYC).", "def2-TZVPD single points in PySCF, in four functionals in SMD water, and in ωB97M-V also in C-PCM and a vacuum, 8 runs (1 to 17 atoms): 9 to 523 s each on 4 vCPUs (AMD EPYC, Intel Xeon).", "vibrations by B3LYP-D4 in C-PCM water, in PySCF, 2 runs (15 to 17 atoms): 194 to 241 s each on 16 vCPUs (AMD EPYC, Intel Xeon).", "a search of outer waters by a learned potential (OrbMol-v2, with a cheap continuum), 5 runs (37 to 53 atoms): 419 to 1,260 s each on 32 vCPUs (AMD EPYC).", "relaxation with outer waters by B3LYP-D4 in C-PCM water, in PySCF, 5 runs (37 to 53 atoms): 310 to 1,812 s each on 16 vCPUs (AMD EPYC, Intel Xeon).", "vibrations with outer waters by B3LYP-D4 in C-PCM water, in PySCF, 7 runs (37 to 53 atoms): 642 to 2,639 s each on 32 vCPUs (AMD EPYC, Intel Xeon).", "def2-TZVPD single points in PySCF, in three functionals in SMD water, 2 runs (51 to 53 atoms): 1,638 to 1,936 s each on 16 vCPUs (AMD EPYC).", "single point by B3LYP-D4 in C-PCM water, in PySCF (1 atoms): 11 s on 4 vCPUs (AMD EPYC).", "def2-TZVPD single points in PySCF, in three functionals in SMD water, 3 runs (37 atoms): 535 to 639 s each on 8 vCPUs (AMD EPYC, Intel Xeon)."]}